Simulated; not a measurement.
{"formula": "Na4Y3CrS8", "space_group": "R-3m", "property": "altermagnetism and spin splitting", "method": {"name": "r²SCAN", "program": "dft", "known_error": "Its classing of a given order agreed with a second analysis for all 137 antiferromagnets in our tests, so it is as sure as the calculated order and structure."}, "notes": ["These values belong to the calculated collinear order, which may well not be the real one, and another order would have others.", "The remaining notes are on the crystal's structure and ground state.", "r²SCAN can choose the wrong magnetic order, or give one to a crystal that really has none."], "caution": "The crystal's structure or ground state is in some doubt; see the notes after the results.", "values": {"is_altermagnet": false, "largest_spin_moment_within_a_sphere_μB": 2.9}, "structure": {"cell": {"a": 7.757, "c": 19.83}, "sites": [["Na", "3a", 0, 0, 0], ["Na", "9e", 0.5, 0, 0], ["Y", "9d", 0.5, 0, 0.5], ["Cr", "3b", 0, 0, 0.5], ["S", "6c", 0, 0, 0.2438], ["S", "18h", 0.1553, 0.8447, 0.573]], "relaxed_in": "r²SCAN", "starting_structure": "a calculated one from the Alexandria database"}, "ground_state": {"method": "r²SCAN", "program": "dft", "energy_above_hull_meV_per_atom": 49, "magnetic_order": "antiferromagnetic"}, "notes_on_the_results": {"notes": ["In the calculated order, spins are opposed in 2/3 of the Cr–Cr pairs at 7.76 Å and in 2/3 at 7.98 Å. The real crystal's pattern can be another.", "It isn't an altermagnet, since a translation takes one spin's atoms to the other's, which makes the two spins' bands the same at every k-point. None of the orders that were searched is one.", "The remaining notes are on the crystal's structure and ground state.", "Without a U, the gap in r²SCAN of a compound with moments on an open d shell can be several times too narrow."]}}